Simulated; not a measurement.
{"formula": "KZnF3", "space_group": "Pm-3m", "property": "the electronic permittivity and Born charges in a chosen functional, on the same structure", "method": {"name": "the electrons' response, starting from the crystal as relaxed in r²SCAN", "program": "our DFT code", "settings": {"functional": "pbesol"}, "run_in": "PBEsol", "as_run": ["Our DFT code calculated the response to a field by perturbation theory in PBEsol, on the structure from r²SCAN."], "by_quantity": ["birefringence: PBEsol, on the structure from r²SCAN, of the electrons alone, at long wavelengths; in size", "electronic permittivity: PBEsol, on the structure from r²SCAN", "refractive index: PBEsol, on the structure from r²SCAN, of the electrons alone, at long wavelengths"], "in_general": "Perturbation theory in the chosen functional, with no U, gives the electrons' response to a uniform field, with local fields and exchange and correlation. The structure and magnetic order stay the ground state's, so a difference between functionals is the electrons' alone. Against about 20 crystals' measurements, the mean permittivity in PBEsol was typically 10% high, in r²SCAN 4% high and in HSE06 2% off, more at narrow gaps. Our DFT code, or in a repeat VASP, gives the permittivity and the Born charges, and our own scripts impose the crystal's symmetry and the charges' sum rule, and take square roots for the indices."}, "notes": ["Our DFT code calculated the response to a field by perturbation theory in PBEsol, on the structure from r²SCAN."], "structure": {"cell": {"a": 4.046}, "sites": [["K", "1a", 0, 0, 0], ["Zn", "1b", 0.5, 0.5, 0.5], ["F", "3c", 0, 0.5, 0.5]], "relaxed_in": "r²SCAN", "starting_structure": "a measured one from the Crystallography Open Database"}, "values": {"electronic_permittivity_in_PBEsol": 2.43, "refractive_index_in_PBEsol": 1.559, "birefringence_in_PBEsol": 0}, "notes_on_the_results": {"notes": ["Electronic permittivity ε∞, with the ions held: 2.43. Well below the gap and above the vibrations, the mean gives a refractive index of 1.559.", "Born charges in e, as means over directions: K +1.20, Zn +2.32, F −1.17 (principal values −1.73, −0.89 and −0.89)."]}, "run_times": {"this_calculation": ["Our DFT code, PBEsol single point (5 atoms, 128 k-points): 1 s on 4 vCPUs (Intel Xeon).", "Our DFT code, PBEsol DFPT permittivity and Born charges with their ground state (5 atoms, 128 k-points): 6 s on 4 vCPUs (Intel Xeon).", "Together these used 28 vCPU-seconds."]}}